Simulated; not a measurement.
{"material": "amorphous SiO₂/largely crystalline HfO₂ with an oxide layer of 50% Mg and 50% Po, at 10.9×10¹⁴ cations/cm²", "family": "thinner and thicker dipole layers between amorphous silica and largely crystalline hafnia", "design": {"dopant": "Mg", "codopant": "Po", "share": 50, "cations": 12}, "added_cations_1e14_per_cm2": {"Mg": 5.44, "Po": 5.44}, "method": "Learned potentials made this structure. NEP89 quenched the two films, and PET-MAD relaxed them, and then, with every mass set to 25 u, melted the middle of the stack at 5000 K, held it at 3200 K for 4.5 ps, cooled it to 1400 K in 9 ps and then to 100 K, and relaxed it. r²SCAN at 500 eV (PAW, Γ point, dipole correction) then relaxed it for up to 12 steps, towards 0.12 eV/Å. Atoms tagged 0 stayed where the potentials put them, and those tagged 2 moved as one body. The undoped stacks' and crystalline oxides' values were calculated beforehand in the DFT code, with the same PAW files. A threshold shift is the vacuum step of a blank, which is the same stack with a layer of HfO₂, less this stack's. The blank's layer has as many cations as this one. What HSE06 adds to the blank is taken from a blank with eight. No cell was tested for whether bonds still join the silica to the hafnia.", "check_against_measurements": "At this dose the method failed its check. With La, Al and Y, mean shifts from the blank were 0.37 V off, where predicting no shift gives 0.29, though the three came out in the measured order. From the stack with no layer, which wasn't the check's zero, they were 0.20 V off. The measured values were interpolated or scaled from other doses, and the other elements and quantities are unchecked at this one. Measured with Mg alone, in other stacks: −0.2 V (Ritzenthaler et al., ICICDT 2015) and −0.5 V (Sato et al., VLSI Symposium 2008), both at unknown doses. No measured shift was compared for Po.", "limits": "There is no silicon channel, gate metal or fixed charge, and the layer was put at the interface by hand. The potentials have no explicit long-range electrostatics. PET-MAD's energies favour large dipoles more than r²SCAN's do, so it probably exaggerates differences between layers. The slab's free faces can set its gap. The melt's height is fixed by an assumed volume for each oxide, which the added thickness mostly repeats.", "note": "This is one small glass. Its step scatters from glass to glass by 0.6 to 1.2 V, depending on the layer, so only the mean of many is a prediction. A state's shares are as the DFT code divides it among the atoms, and another division would give other shares.", "zero_of_the_shifts": "The blank only adds HfO₂ to HfO₂, which should shift nothing, yet its vacuum step lies 0.41 ± 0.05 V from that of the stack with no layer, for an unknown cause. So the zero of these shifts is unsure by about that much, and those from the blank were mostly more negative than the measured ones.", "threshold_shift_of_all_cells_V": {"mean": -0.661, "standard_error": 0.072, "cells": 127, "mean_from_the_stack_with_no_layer": -0.252}, "r2SCAN": {"vacuum_step_hafnia_less_silica_eV": -2.198, "slab_gap_eV": 2.322, "highest_filled_state_shares": {"O": 0.94, "Si": 0.04, "Hf": 0.0, "Mg": 0.01, "Po": 0.01}, "lowest_empty_state_shares": {"O": 0.45, "Si": 0.02, "Hf": 0.03, "Mg": 0.01, "Po": 0.48}, "threshold_shift_V": 0.393, "largest_force_left_eV_per_angstrom": 0.484, "dopants": {"Mg": {"effective_coordination_number": 4.13, "oxygen_bond_angstrom": 2.017, "share_of_its_oxygens_on_Si": 0.52, "share_of_its_oxygens_on_Hf": 0.43}, "Po": {"effective_coordination_number": 3.99, "oxygen_bond_angstrom": 2.113, "share_of_its_oxygens_on_Si": 0.38, "share_of_its_oxygens_on_Hf": 0.54}}, "Si_O_Si_bridges": 36, "oxygens_on_one_Si": 24, "O_O_bonds": 0}, "structure_from_the_learned_potentials": {"cell_angstrom": [10.5, 10.5, 30.0], "elements": "O O Si O O O O Si O O O Si O O O Si O Si Si O O O O O O O Si O Si Si O O O Si O O Si O Si O Si O O O O Si O O Si O Si O O O O Si O O Si O O Si Si O O Si Si O Si Si O O O O Hf O O O O O O O O O Hf Hf O Hf Hf O O Hf O Hf O O O Hf O Hf Hf O O O O O O Hf Hf O O O Hf Hf O O Hf O Hf O O Hf O O O Hf O O O O Hf Hf O Hf O O O Hf O O O O Hf Hf O O O Mg Mg O Po Mg O O O O Po O O O O O O O O Mg O Po Mg O Po Mg Po Po", "tags": "100010011000011001001011001001101010111110011001111100111000010011110011221211122212221211122112112121212221221112121211222212211112221121112121111111111111111111111111111111", "positions_angstrom": [[6.3, 9.289, 9.797], [10.329, 9.98, 5.439], [3.38, 1.358, 6.142], [6.757, 5.049, 8.336], [3.488, 9.396, 10.01], [6.169, 8.656, 5.639], [4.841, 9.188, 7.821], [2.977, 1.522, 12.045], [3.063, 3.374, 16.929], [3.032, 5.545, 5.214], [8.821, 7.913, 5.515], [7.364, 7.682, 6.182], [7.902, 3.769, 6.367], [7.649, 7.383, 10.459], [3.082, 2.101, 10.489], [0.332, 0.782, 6.258], [10.494, 8.426, 7.548], [4.06, 2.126, 9.19], [10.331, 9.633, 8.637], [9.469, 2.91, 8.363], [9.641, 0.394, 12.742], [4.723, 3.605, 8.963], [5.648, 5.118, 10.852], [5.145, 0.93, 9.499], [10.488, 4.592, 6.659], [1.016, 7.548, 5.248], [9.13, 3.28, 9.895], [3.54, 8.05, 5.876], [9.413, 3.357, 6.803], [2.898, 8.737, 19.578], [3.157, 2.8, 13.079], [0.295, 0.471, 7.861], [9.985, 2.1, 10.672], [10.304, 8.426, 5.917], [0.838, 10.409, 19.042], [1.853, 0.997, 5.822], [2.126, 8.578, 10.506], [3.776, 7.575, 14.009], [9.219, 1.857, 16.959], [0.552, 3.199, 13.141], [2.046, 3.984, 13.176], [9.912, 2.078, 5.935], [6.963, 6.157, 5.879], [7.428, 3.223, 10.046], [0.953, 4.653, 9.115], [3.625, 4.202, 5.98], [1.872, 6.428, 7.38], [1.969, 8.806, 12.099], [7.595, 8.483, 9.241], [8.716, 2.588, 12.714], [6.136, 4.247, 9.616], [5.129, 5.066, 18.95], [3.558, 1.579, 7.749], [3.666, 2.724, 5.291], [2.74, 0.782, 16.794], [4.858, 9.845, 9.29], [9.889, 3.374, 16.916], [4.324, 0.111, 5.675], [2.386, 6.914, 5.896], [5.187, 4.408, 6.348], [7.48, 7.823, 7.782], [6.595, 7.708, 11.685], [4.714, 9.126, 6.22], [2.556, 3.998, 7.204], [2.302, 7.006, 10.272], [10.36, 1.909, 12.279], [3.836, 1.905, 16.954], [1.375, 1.056, 12.261], [6.7, 4.818, 6.725], [1.29, 4.928, 7.616], [9.466, 4.666, 10.728], [8.815, 9.563, 9.238], [6.416, 5.913, 24.722], [1.166, 8.667, 22.961], [10.042, 8.885, 19.442], [1.157, 5.939, 22.77], [9.962, 10.085, 21.174], [7.178, 6.664, 15.747], [4.991, 10.126, 18.986], [4.67, 8.668, 22.949], [4.668, 0.693, 22.764], [6.416, 0.662, 24.717], [8.323, 4.218, 14.714], [2.913, 5.914, 24.715], [9.918, 9.786, 23.258], [8.164, 1.95, 24.354], [4.214, 7.785, 19.878], [8.164, 7.198, 24.351], [1.175, 1.061, 20.614], [2.894, 5.274, 21.056], [6.335, 3.983, 16.88], [4.666, 1.951, 24.348], [4.664, 3.417, 22.959], [9.892, 3.542, 19.22], [6.406, 10.09, 21.173], [9.915, 8.351, 24.786], [7.066, 9.151, 12.411], [8.199, 0.865, 20.557], [6.413, 8.354, 24.773], [1.247, 9.987, 16.94], [4.665, 7.203, 24.343], [9.931, 5.623, 13.283], [6.413, 3.104, 24.782], [6.381, 4.704, 21.203], [1.161, 3.414, 22.958], [9.913, 5.909, 24.722], [8.172, 8.663, 22.961], [4.834, 6.017, 20.688], [9.911, 4.533, 23.251], [9.912, 3.102, 24.779], [4.448, 2.128, 18.546], [9.865, 2.124, 20.773], [8.039, 5.85, 20.659], [2.912, 4.535, 23.251], [6.539, 7.24, 20.868], [2.919, 8.353, 24.772], [6.304, 8.765, 19.512], [9.919, 0.661, 24.73], [10.307, 4.582, 15.182], [3.023, 2.072, 20.745], [2.913, 3.103, 24.778], [2.918, 9.786, 23.247], [8.171, 0.688, 22.773], [4.667, 5.938, 22.766], [0.914, 4.996, 19.006], [1.164, 1.95, 24.35], [2.92, 0.662, 24.715], [2.937, 9.963, 20.77], [10.39, 6.171, 16.117], [1.53, 7.919, 20.089], [5.905, 5.959, 17.178], [6.416, 4.535, 23.253], [8.162, 3.41, 22.958], [1.162, 7.2, 24.35], [6.53, 1.99, 20.252], [6.686, 0.902, 13.853], [8.163, 5.938, 22.769], [0.97, 6.08, 20.658], [1.19, 2.441, 19.018], [8.126, 4.567, 19.12], [1.161, 0.692, 22.769], [10.217, 8.586, 17.532], [6.422, 9.786, 23.248], [4.769, 0.933, 20.44], [2.651, 8.851, 17.998], [8.144, 9.712, 19.308], [1.857, 4.764, 14.607], [3.89, 6.028, 11.167], [6.423, 3.424, 18.868], [4.999, 7.688, 11.58], [8.27, 4.789, 12.624], [0.917, 5.566, 10.726], [7.029, 6.83, 13.03], [7.844, 1.698, 16.12], [10.278, 0.779, 16.471], [4.213, 6.617, 16.536], [7.612, 0.756, 12.14], [3.979, 0.369, 12.424], [6.902, 7.346, 18.232], [9.882, 4.738, 21.118], [1.503, 9.075, 15.11], [8.775, 1.832, 18.558], [8.608, 8.793, 14.991], [9.604, 7.125, 20.319], [5.034, 1.651, 15.936], [9.063, 7.497, 16.409], [2.328, 5.017, 11.991], [6.778, 8.338, 14.582], [0.84, 9.798, 13.297], [0.832, 9.293, 9.836], [2.521, 7.069, 15.412], [3.856, 8.976, 12.62], [6.531, 2.818, 15.127], [2.859, 3.648, 18.99]]}, "structure_after_r2SCAN": {"cell_angstrom": [10.5, 10.5, 30.0], "elements": "O O Si O O O O Si O O O Si O O O Si O Si Si O O O O O O O Si O Si Si O O O Si O O Si O Si O Si O O O O Si O O Si O Si O O O O Si O O Si O O Si Si O O Si Si O Si Si O O O O Hf O O O O O O O O O Hf Hf O Hf Hf O O Hf O Hf O O O Hf O Hf Hf O O O O O O Hf Hf O O O Hf Hf O O Hf O Hf O O Hf O O O Hf O O O O Hf Hf O Hf O O O Hf O O O O Hf Hf O O O Mg Mg O Po Mg O O O O Po O O O O O O O O Mg O Po Mg O Po Mg Po Po", "tags": "100010011000011001001011001001101010111110011001111100111000010011110011221211122212221211122112112121212221221112121211222212211112221121112121111111111111111111111111111111", "positions_angstrom": [[6.267, 9.252, 9.814], [10.329, 9.98, 5.439], [3.38, 1.358, 6.142], [6.757, 5.049, 8.336], [3.473, 9.451, 10.006], [6.169, 8.656, 5.639], [4.841, 9.188, 7.821], [3.017, 1.515, 11.969], [3.427, 4.113, 16.919], [3.032, 5.545, 5.214], [8.821, 7.913, 5.515], [7.364, 7.682, 6.182], [7.902, 3.769, 6.367], [7.694, 7.511, 10.577], [3.042, 2.078, 10.418], [0.332, 0.782, 6.258], [10.494, 8.426, 7.548], [4.072, 2.127, 9.169], [10.331, 9.633, 8.637], [9.469, 2.91, 8.363], [9.571, 0.738, 12.739], [4.723, 3.605, 8.963], [5.679, 5.149, 10.84], [5.178, 0.946, 9.481], [10.488, 4.592, 6.659], [1.016, 7.548, 5.248], [9.122, 3.38, 9.854], [3.54, 8.05, 5.876], [9.413, 3.357, 6.803], [3.247, 9.426, 19.483], [3.255, 2.773, 12.99], [0.295, 0.471, 7.861], [9.954, 2.216, 10.666], [10.304, 8.426, 5.917], [1.213, 11.056, 18.962], [1.853, 0.997, 5.822], [2.126, 8.653, 10.558], [4.216, 8.276, 14.425], [9.536, 2.557, 16.892], [0.652, 3.367, 12.912], [2.219, 4.006, 13.058], [9.912, 2.078, 5.935], [6.963, 6.157, 5.879], [7.428, 3.246, 10.043], [0.988, 4.682, 9.13], [3.625, 4.202, 5.98], [1.872, 6.428, 7.38], [1.985, 8.901, 12.163], [7.596, 8.498, 9.244], [8.67, 3.011, 12.684], [6.125, 4.258, 9.609], [5.432, 5.723, 18.887], [3.558, 1.579, 7.749], [3.666, 2.724, 5.291], [3.08, 1.518, 16.854], [4.85, 9.864, 9.281], [10.182, 4.071, 16.826], [4.324, 0.111, 5.675], [2.386, 6.914, 5.896], [5.187, 4.408, 6.348], [7.48, 7.823, 7.782], [6.65, 8.028, 11.772], [4.714, 9.126, 6.22], [2.556, 3.998, 7.204], [2.349, 7.093, 10.313], [10.487, 2.052, 12.199], [4.188, 2.649, 16.947], [1.406, 1.084, 12.234], [6.7, 4.818, 6.725], [1.29, 4.928, 7.616], [9.461, 4.808, 10.579], [8.799, 9.594, 9.205], [6.711, 6.642, 24.635], [1.461, 9.396, 22.875], [10.328, 9.577, 19.37], [1.453, 6.669, 22.683], [10.287, 10.817, 21.066], [8.028, 7.538, 16.027], [5.292, 10.769, 18.935], [4.965, 9.398, 22.863], [4.963, 1.423, 22.678], [6.711, 1.392, 24.631], [8.675, 4.823, 14.599], [3.208, 6.644, 24.629], [10.214, 10.516, 23.172], [8.459, 2.679, 24.268], [4.53, 8.458, 19.785], [8.46, 7.928, 24.265], [1.458, 1.771, 20.528], [3.193, 5.943, 20.959], [6.734, 4.635, 16.768], [4.961, 2.681, 24.262], [4.96, 4.147, 22.872], [10.178, 4.276, 19.155], [6.693, 10.796, 21.095], [10.211, 9.081, 24.7], [7.112, 9.531, 12.352], [8.512, 1.582, 20.484], [6.709, 9.084, 24.687], [1.568, 10.77, 16.889], [4.961, 7.933, 24.256], [10.33, 5.927, 12.91], [6.709, 3.833, 24.696], [6.712, 5.444, 21.107], [1.457, 4.144, 22.872], [10.208, 6.639, 24.635], [8.467, 9.393, 22.874], [5.133, 6.704, 20.618], [10.206, 5.263, 23.165], [10.207, 3.831, 24.692], [4.825, 2.85, 18.522], [10.15, 2.851, 20.711], [8.279, 6.667, 20.49], [3.207, 5.264, 23.165], [6.735, 8.008, 21.021], [3.214, 9.083, 24.686], [6.611, 9.43, 19.569], [10.214, 1.391, 24.644], [10.716, 5.148, 15.002], [3.314, 2.751, 20.66], [3.208, 3.832, 24.692], [3.214, 10.516, 23.161], [8.466, 1.417, 22.687], [4.962, 6.668, 22.679], [1.237, 5.721, 18.917], [1.459, 2.68, 24.264], [3.215, 1.392, 24.629], [3.26, 10.64, 20.669], [11.184, 6.781, 15.801], [1.875, 8.598, 19.93], [6.676, 6.608, 17.293], [6.711, 5.265, 23.166], [8.457, 4.14, 22.872], [1.458, 7.93, 24.264], [6.842, 2.683, 20.221], [6.834, 1.325, 13.896], [8.458, 6.668, 22.683], [1.256, 6.797, 20.584], [1.466, 3.165, 18.969], [8.387, 5.253, 18.988], [1.456, 1.421, 22.683], [10.593, 9.274, 17.468], [6.717, 10.516, 23.161], [5.067, 1.624, 20.355], [3.052, 9.479, 17.845], [8.436, 10.4, 19.254], [2.089, 4.678, 14.508], [3.992, 6.14, 11.106], [6.665, 4.06, 18.805], [5.068, 7.78, 11.72], [8.528, 5.171, 12.49], [1.016, 5.621, 10.758], [7.213, 7.264, 13.192], [8.183, 2.265, 16.048], [10.604, 1.492, 16.37], [5.157, 7.634, 16.775], [7.6, 1.225, 12.111], [4.109, 0.437, 12.313], [7.531, 7.76, 18.725], [10.163, 5.465, 20.989], [1.799, 9.529, 15.282], [9.116, 2.505, 18.489], [9.456, 9.064, 14.328], [9.958, 7.89, 20.374], [5.354, 2.348, 15.917], [9.973, 8.187, 16.041], [2.543, 5.038, 11.891], [7.48, 8.87, 14.502], [0.621, 9.798, 13.286], [0.802, 9.312, 9.876], [3.161, 7.926, 15.994], [3.882, 9.107, 12.704], [6.886, 3.38, 15.058], [3.158, 4.361, 18.967]]}, "run_times": ["melt and quench of 2 cells with the learned potential PET-MAD, 64 runs (174 atoms): 2,159 to 5,844 s each on 4 vCPUs (AMD EPYC, Intel Xeon).", "r²SCAN relaxation, 128 runs (174 atoms): 508 to 2,954 s each on 16 vCPUs (AMD EPYC, Intel Xeon).", "HSE06 single point, 4 runs (174 atoms): 959 to 1,443 s each on 16 vCPUs (AMD EPYC)."]}